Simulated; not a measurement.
{"series": "on θ-TaN(0001), with a full layer of NH in the places of the next N: first TaL₅ binds at N–H and loses L as HL; and in this step the radical NH₂ replaces the grafted group's L, which leaves as a radical", "what_changes": "the ligand L", "about": "These values are gathered from the members' own records, and the series may have further members that aren't given here. A pair of members is compared in the methods that have both. The methods disagree on it if two put it in opposite orders, each by more than any stated margin, and it's otherwise too close to tell if one is within that margin. Signs are counted likewise. A percentage is null where the mean size is within the margin. Agreement between methods doesn't show that they're right.", "quantities": [{"quantity": "the reaction energy, in eV", "methods_and_checks": ["Plane-wave PAW DFT on slabs in the DFT code, with no zero-point terms. A learned potential proposed the structures, r²SCAN+rVV10 converged them, and any other method is a single point on those. This sort of step hasn't been checked against measurements. Where 17 of our saddles' energies from the gas were set against experiments, mostly for small molecules on silicon and metals, r²SCAN+rVV10 was off by 0.38 eV on average (70% of their mean size), and too low in 16. On the same structures the error was 0.30 eV (55%) in rev-vdW-DF2, 0.28 eV (51%) in RPBE. RPBE has no dispersion term, so can put a state that dispersion binds, as it does a large adsorbed molecule, far too high. The methods' agreement is therefore also counted without it."], "members": [{"member": "Cl", "note": "Its own record lists a doubt.", "r²SCAN+rVV10": 0.45, "rev-vdW-DF2": 0.31, "RPBE": 0.39}, {"member": "NMe₂", "note": "Its own record lists a doubt.", "r²SCAN+rVV10": -0.87, "rev-vdW-DF2": -0.88, "RPBE": -1.47}], "agreement": {"margin": 0.03, "all methods but RPBE": {"on_each_member's_sign": {"agree": 2, "disagree": 0}, "on_each_pair's_order": {"agree": 1, "disagree": 0}}, "all methods": {"on_each_member's_sign": {"agree": 2, "disagree": 0}, "on_each_pair's_order": {"agree": 1, "disagree": 0}}, "rev-vdW-DF2 against r²SCAN+rVV10": {"on_each_member's_sign": {"agree": 2, "disagree": 0}, "on_each_pair's_order": {"agree": 1, "disagree": 0}, "mean_difference": -0.075, "mean_absolute_difference_as_percent_of_the_mean_size": 11.4, "mean_absolute_difference_in_changes_between_members_as_percent_of_their_mean_size": 9.8}, "RPBE against r²SCAN+rVV10": {"on_each_member's_sign": {"agree": 2, "disagree": 0}, "on_each_pair's_order": {"agree": 1, "disagree": 0}, "mean_difference": -0.33, "mean_absolute_difference_as_percent_of_the_mean_size": 50.0, "mean_absolute_difference_in_changes_between_members_as_percent_of_their_mean_size": 40.9}}}]}